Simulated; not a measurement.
{"formula": "Ba4Ru3O10", "space_group": "Cmce", "property": "formation and cohesive energy", "units": {"formation energy": "eV per atom", "cohesive energy": "eV per atom"}, "notes": ["These energies are for 0 K, without zero-point motion, and without spin–orbit coupling unless their method names it.", "The starting structure is a calculated one from the Materials Project, with 34 atoms in the primitive cell.", "Each ground state has the lowest of a few collinear magnetic orders, which needn't be the real crystal's.", "A method without structure_from relaxed the crystal itself. Its time sums all of its runs on this crystal, with any search of magnetic orders. A method with structure_from starts from that ground state, whose runs its time leaves out, and so does one with relaxed_again_from, which then relaxes the crystal by its own method. Runs on elements and free atoms, which many crystals share, are mostly left out too. Machines differ, so like runs' times can differ severalfold. K-points are counted before symmetry."], "notes_on_several_methods": [{"methods": ["LDA", "PBEsol", "optB86b-vdW", "rev-vdW-DF2", "vdW-DF-cx", "vdW-DF3-opt2", "revTPSS"], "note": "The ground state's runs didn't search the filling of the open d or f shell, so a state of lower energy, perhaps with a gap, may have been missed."}], "calculated": {"the local density approximation": [{"method": "LDA", "program": "our DFT code", "notes": ["Its PAW files were made for PBE, and in tests two programs' LDA formation energies typically differed by 0.01 eV per atom, and by 0.02 in oxides."], "values": {"formation energy": -2.274}, "magnetic_order": "ferromagnetic, undecided", "vCPU_hours": 4.1, "longest_run": "Our DFT code, LDA single point (68 atoms, 96 k-points, spin-polarised): 5.7 min on 16 vCPUs (AMD EPYC)"}], "GGAs": [{"method": "BLYP", "program": "our DFT code", "values": {"formation energy": -2.023}, "magnetic_order": "antiferromagnetic", "vCPU_hours": 5.4, "longest_run": "Our DFT code, BLYP single point (34 atoms, 160 k-points, spin-polarised): 2.6 min on 16 vCPUs (Intel Xeon)"}, {"method": "PBE", "program": "our DFT code", "values": {"formation energy": -1.92}, "magnetic_order": "antiferromagnetic", "vCPU_hours": 4.6, "longest_run": "Our DFT code, PBE relaxation (34 atoms, 80 k-points, spin-polarised, 8 steps): 90 s on 16 vCPUs (AMD EPYC)"}, {"method": "PBEsol", "program": "our DFT code", "values": {"formation energy": -2.015}, "magnetic_order": "antiferromagnetic", "vCPU_hours": 3.5, "longest_run": "Our DFT code, PBEsol single point with band energies (34 atoms, 180 k-points, bands at 100 k-points, spin-polarised): 1.9 min on 16 vCPUs (AMD EPYC)"}, {"method": "revPBE", "program": "our DFT code", "values": {"formation energy": -1.766}, "magnetic_order": "antiferromagnetic", "vCPU_hours": 8.4, "longest_run": "Our DFT code, revPBE single point with band energies (34 atoms, 180 k-points, bands at 29 k-points, spin-polarised): 5.4 min on 16 vCPUs (Intel Xeon)"}, {"method": "RPBE", "program": "our DFT code", "values": {"formation energy": -1.752}, "magnetic_order": "antiferromagnetic", "vCPU_hours": 12, "longest_run": "Our DFT code, RPBE single point with band energies (34 atoms, 180 k-points, bands at 22 k-points, spin-polarised): 5.1 min on 16 vCPUs (Intel Xeon)"}], "GGAs with dispersion forces": [{"method": "BEEF-vdW", "program": "VASP 6.6.1", "values": {"formation energy": -1.966}, "magnetic_order": "antiferromagnetic"}, {"method": "optB86b-vdW", "program": "VASP 6.6.1", "values": {"formation energy": -2.134}, "magnetic_order": "antiferromagnetic"}, {"method": "optB88-vdW", "program": "VASP 6.6.1", "values": {"formation energy": -2.209}, "magnetic_order": "antiferromagnetic"}, {"method": "PBE+D3", "program": "our DFT code", "values": {"formation energy": -1.987}, "magnetic_order": "antiferromagnetic", "vCPU_hours": 5.2, "longest_run": "Our DFT code, PBE+D3 relaxation (34 atoms, 80 k-points, spin-polarised, 8 steps): 2.4 min on 16 vCPUs (Intel Xeon)"}, {"method": "rev-vdW-DF2", "program": "VASP 6.6.1", "values": {"formation energy": -2.115}, "magnetic_order": "antiferromagnetic"}, {"method": "revPBE+D3", "program": "our DFT code", "values": {"formation energy": -1.888}, "magnetic_order": "antiferromagnetic", "vCPU_hours": 5.2, "longest_run": "Our DFT code, revPBE+D3 single point with band energies (34 atoms, 80 k-points, bands at 72 k-points, spin-polarised): 3.8 min on 16 vCPUs (AMD EPYC)"}, {"method": "rVV10", "program": "VASP 6.6.1", "values": {"formation energy": -2.147}, "magnetic_order": "antiferromagnetic"}, {"method": "vdW-DF-cx", "program": "VASP 6.6.1", "values": {"formation energy": -2.083}, "magnetic_order": "antiferromagnetic"}, {"method": "vdW-DF2", "program": "VASP 6.6.1", "values": {"formation energy": -2.255}, "magnetic_order": "antiferromagnetic"}, {"method": "vdW-DF3-opt2", "program": "VASP 6.6.1", "values": {"formation energy": -2.151}, "magnetic_order": "antiferromagnetic"}], "meta-GGAs": [{"method": "LAK", "program": "VASP 6.6.1", "values": {"formation energy": -2.223}, "magnetic_order": "antiferromagnetic"}, {"method": "MS2", "program": "VASP 6.6.1", "values": {"formation energy": -2.066}, "magnetic_order": "ferromagnetic, undecided"}, {"method": "revTPSS", "program": "VASP 6.6.1", "notes": ["In our tests this functional took one or more elements, which it isn't run on, to energies that seem too low by over 0.1 eV per atom. A compound could do the same."], "values": {"formation energy": -1.965}, "magnetic_order": "ferromagnetic"}, {"method": "r²SCAN", "program": "our DFT code", "values": {"formation energy": -2.164, "cohesive energy": 5.43}, "magnetic_order": "antiferromagnetic", "vCPU_hours": 3.9, "H100_GPU_hours": 0.0017, "longest_run": "Our DFT code, r²SCAN single point with band energies (34 atoms, 80 k-points, bands at 24 k-points, spin-polarised): 4.3 min on 4 vCPUs (Intel Xeon 6975P-C)"}, {"method": "r²SCAN", "program": "VASP 6.6.1", "values": {"formation energy": -2.173, "cohesive energy": 5.41}, "magnetic_order": "antiferromagnetic"}, {"method": "r²SCAN+D3", "program": "our DFT code", "values": {"formation energy": -2.197}, "magnetic_order": "antiferromagnetic", "vCPU_hours": 5.1, "longest_run": "Our DFT code, r²SCAN+D3 single point (68 atoms, 54 k-points, spin-polarised, light settings): 3.2 min on 16 vCPUs (Intel Xeon)"}, {"method": "r²SCAN+D4", "program": "our DFT code", "values": {"formation energy": -2.202}, "magnetic_order": "antiferromagnetic", "vCPU_hours": 3.7, "longest_run": "Our DFT code, r²SCAN+D4 single point (34 atoms, 80 k-points, spin-polarised): 89 s on 16 vCPUs (Intel Xeon)"}, {"method": "r²SCAN+rVV10", "program": "our DFT code", "values": {"formation energy": -2.225, "cohesive energy": 5.61}, "magnetic_order": "antiferromagnetic", "vCPU_hours": 5.0, "longest_run": "Our DFT code, r²SCAN+rVV10 relaxation (34 atoms, 80 k-points, 9 steps): 2.5 min on 16 vCPUs (AMD EPYC)"}, {"method": "SCAN", "program": "VASP 6.6.1", "values": {"formation energy": -2.204}, "magnetic_order": "antiferromagnetic"}], "hybrid functionals": [{"method": "B3LYP", "program": "our DFT code", "values": {"formation energy": -2.131}, "magnetic_order": "antiferromagnetic", "vCPU_hours": 25, "longest_run": "Our DFT code, PBEsol+U search for the lowest filling of the orbitals (34 atoms, 12 k-points, spin-polarised, light settings): 20 min on 4 vCPUs (Intel Xeon)"}, {"method": "HSE06", "program": "our DFT code", "values": {"formation energy": -1.991}, "magnetic_order": "antiferromagnetic", "vCPU_hours": 24, "longest_run": "Our DFT code, PBEsol+U search for the lowest filling of the orbitals (34 atoms, 12 k-points, spin-polarised, light settings): 20 min on 4 vCPUs (Intel Xeon)"}, {"method": "HSE06+D3", "program": "our DFT code", "values": {"formation energy": -2.077}, "magnetic_order": "antiferromagnetic", "vCPU_hours": 17, "longest_run": "Our DFT code, PBEsol+U search for the lowest filling of the orbitals (34 atoms, 12 k-points, spin-polarised, light settings): 20 min on 4 vCPUs (Intel Xeon)"}, {"method": "HSEsol", "program": "our DFT code", "values": {"formation energy": -2.079}, "magnetic_order": "antiferromagnetic", "vCPU_hours": 39, "longest_run": "Our DFT code, HSEsol relaxation (34 atoms, 12 k-points, spin-polarised, 7 steps): 52 min on 16 vCPUs (Intel Xeon)"}, {"method": "PBE0", "program": "our DFT code", "values": {"formation energy": -2.022}, "magnetic_order": "antiferromagnetic", "vCPU_hours": 27, "longest_run": "Our DFT code, PBE0 single point (34 atoms, 12 k-points, spin-polarised): 29 min on 16 vCPUs (Intel Xeon)"}, {"method": "r²SCAN0", "program": "our DFT code", "values": {"formation energy": -2.208}, "magnetic_order": "ferrimagnetic", "vCPU_hours": 55, "longest_run": "Our DFT code, r²SCAN0 relaxation (34 atoms, 12 k-points, spin-polarised, 11 steps): 86 min on 16 vCPUs (Intel Xeon)"}, {"method": "r²SCANh", "program": "our DFT code", "values": {"formation energy": -2.171}, "magnetic_order": "antiferromagnetic", "vCPU_hours": 23, "longest_run": "Our DFT code, r²SCANh single point (34 atoms, 12 k-points, spin-polarised): 21 min on 16 vCPUs (AMD EPYC)"}]}, "without_a_value": [{"methods": ["AM05 in VASP"], "why": "It ran, and gave no value of this that we count. Its report says: Elemental O couldn't be calculated in AM05, so there is no formation energy."}, {"methods": ["OFR2 in VASP"], "why": "Our set-up doesn't run it."}]}